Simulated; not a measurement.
{"formula": "K2LiEuI6", "space_group": "Fm-3m", "property": "band gap", "method": {"name": "HSE06, without phonons or spin–orbit coupling", "program": "our DFT code", "known_error": "In our tests on three rock-salt chalcogenides of divalent europium, HSE06's gap was 1 to 1.5 eV narrower than the measured one, and we have no test on its other compounds."}, "notes": ["The least direct gap is taken within one spin.", "With divalent europium this gap depends on the code: VASP's is usually about 0.3 eV narrower than our DFT code's.", "Spin–orbit coupling, which is left out, may narrow or close this gap.", "In our tests on 207 iodides, it took 0.2 eV off the gap in the median, and up to 0.5.", "HSE06 with spin–orbit coupling isn't set up here for magnets.", "The remaining notes are on the crystal's structure and ground state.", "r²SCAN can make the volume of a compound of divalent Eu 5% too small."], "caution": "The crystal's structure or ground state is in some doubt; see the notes after the results.", "values": {"band_gap_eV": 0.27, "gap_type": "indirect", "valence_top_at": "Γ", "conduction_bottom_at": "L", "least_direct_gap_eV": 0.44, "least_direct_gap_at": "X", "band_gap_with_spin_orbit_eV": null}, "structure": {"cell": {"a": 11.871}, "sites": [["K", "8c", 0.25, 0.25, 0.25], ["Li", "4a", 0, 0, 0], ["Eu", "4b", 0.5, 0.5, 0.5], ["I", "24e", 0.2422, 0, 0]], "relaxed_in": "r²SCAN+rVV10", "starting_structure": "a guess, made by putting other elements into a known structure and scaling its cell"}, "ground_state": {"method": "r²SCAN+rVV10", "program": "our DFT code", "energy_above_hull_meV_per_atom": 99, "band_gap_eV": 0.0, "band_gap_with_spin_orbit_eV": 0.0, "magnetic_order": "ferromagnetic"}, "notes_on_the_results": {"notes": ["Both edges belong to the majority spin.", "The remaining notes are on the crystal's structure and ground state.", "A distortion to a lower symmetry strains the crystal by up to 1.5%, which is averaged out in the structure that is given.", "r²SCAN puts europium's filled 4f states too high, which often closes a gap, and then makes its magnetic order unreliable. In that functional the crystal's electrons nearly fill whole bands, so the real one may well be a semiconductor.", "r²SCAN+rVV10 can choose the wrong magnetic order in a metal."]}, "run_times": {"this_property": ["Our DFT code, HSE06 single point with band energies, 2 runs (10 atoms, 50 k-points, spin-polarised): 2.2 min (bands at 6 k-points) and 2.7 min (bands at 2 k-points) on 16 vCPUs (Intel Xeon).", "Our DFT code, HSE06 single point with band energies (10 atoms, 50 k-points, bands at 2 k-points, spin-polarised): 76 s on 32 vCPUs (Intel Xeon).", "Our DFT code, PBEsol+U single point (10 atoms, 9 k-points, spin-polarised): 24 s on 4 vCPUs (Intel Xeon).", "Our DFT code, PBEsol+U search for the lowest filling of the orbitals (10 atoms, 9 k-points, spin-polarised, light settings): 55 s on 4 vCPUs (Intel Xeon).", "Our DFT code, PBEsol+U single point (10 atoms, 9 k-points, spin-polarised): 10 s on 4 vCPUs (Intel Xeon).", "Together these used 2.1 vCPU-hours."]}}